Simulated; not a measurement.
{"title": "As₄(g) → As₄*, on GaAs(001)-c(4×4)α", "sort": "adsorption of a growth species", "process": "epitaxy on GaAs from the vapour, or its doping, pretreatment or contamination", "equation": "As₄(g) → As₄*", "surface": "GaAs(001)-c(4×4)α: blocks of three Ga–As dimers on a whole layer of As. It is clean. In the equation, * marks a group on the surface.", "molecules": ["tetraarsenic"], "series": [{"series": "adsorption of a growth species, as the reaction changes (crystal: GaAs; face: (001)-c(4×4)α; cover: none)", "what_changes": "the reaction", "here": "As₄(g) → As₄*"}, {"series": "adsorption of a growth species, as the face changes (reaction: As₄(g) → As₄*; crystal: GaAs; cover: none)", "what_changes": "the face", "here": "(001)-c(4×4)α"}], "method": {"slab": "The slab has 8 atomic layers, and was built at the bulk's r²SCAN+rVV10 lattice constants. Its lowest two layers are held, as is the underside's ending of H on three dangling bonds in four. The top's reconstruction and cover were chosen, and weren't tested against others. For this record DFT relaxed all but the 28 held atoms of the slab's 74 (Ga₂₇As₃₅H₁₂), in a periodic cell of 11.30 by 11.30 Å at 90° (1.28 nm²) that is 27.5 Å high.", "dft": "Plane-wave PAW DFT in our DFT code, with a cutoff of 510 eV (around which the plane waves fade out), a 2×2 mesh of k-points shifted from Γ by 0.5 and 0.5 of a step, Gaussian smearing of 0.02 eV and a dipole correction. Each gas is one molecule in a box, at the same cutoff. Structures were converged on r²SCAN+rVV10's own forces, to 0.03 eV/Å unless a doubt says otherwise, by our optimiser, in which a learned potential only chooses the next point. Each energy is then a single point with a search for lower electronic states, magnetic ones included. The values in HSE06-D3(BJ), rev-vdW-DF2 and RPBE are such single points on r²SCAN+rVV10's structures, and not those methods' own minima or saddles. RPBE has no dispersion term, so can put a state that dispersion binds, as it does a large adsorbed molecule, far too high. The values on a finer k-mesh are single points on the same structures. VASP 6.6.1 repeated r²SCAN+rVV10's single points, with its own PAW datasets and a cutoff of 600 eV.", "search": "Where a state's sites or forms were searched, that was done with the potential PET-MAD (PET-MAD-S 1.6, learned from r²SCAN without spin), with D3(BJ) added. DFT relaxed the lowest few, and its lowest is given, passing over any that were seen to have split or swapped atoms. A lower form may exist."}, "known_errors": ["This sort of step hasn't been checked against measurements. Where 17 of our saddles' energies from the gas were set against experiments, mostly for small molecules on silicon and metals, r²SCAN+rVV10 was off by 0.38 eV on average (70% of their mean size), and too low in 16. On the same structures the error was 0.30 eV (55%) in rev-vdW-DF2, 0.28 eV (51%) in RPBE.", "On our structures, mostly of non-metals, VASP's single points repeated 133 of r²SCAN+rVV10's barriers to 0.008 eV on average (1% of their mean size), and 159 reaction energies to 0.012 eV (1%). A finer k-mesh moved such values by under 0.01 eV on average (under 1%), and by 0.17 eV at most.", "Energies are electronic ones, extrapolated to no smearing, with no zero-point, thermal or entropy terms and no spin–orbit coupling. They hold for this slab and coverage, and the slab's size wasn't varied for this case."], "values": [{"quantity": "adsorption energy", "definition": "The energy with the molecule in the lowest place that was found, less that of the surface and the molecule apart, so it's negative where it binds. No path from the gas was calculated.", "eV": {"r²SCAN+rVV10": -1.03, "HSE06-D3(BJ)": -1.59, "rev-vdW-DF2": -0.95, "RPBE": 0.08, "r²SCAN+rVV10 on a finer k-mesh": -1.02, "r²SCAN+rVV10 in VASP": -1.03}, "agreement": "The slab's 3 methods with dispersion agree on the sign, and span 0.64 eV, or 62% of r²SCAN+rVV10's value. RPBE, without dispersion, has the opposite sign to r²SCAN+rVV10."}], "states": {"about": "All of these are r²SCAN+rVV10's, unless a key names another method. An atom's number is its place in the cell, and a bonded neighbour is any atom within about 1.3 times the sum of the covalent radii, which at a saddle can be a mere contact. Bader's charges are left out where their basins were doubtful, and on a slab with covalent bonds between like atoms, where their signs can mislead. Löwdin's are on another scale, and are too positive by the electrons that their orbitals miss, as their mean shows. A slab's gap and edges are those of the whole thin slab at its k-points, surface states and underside included, so they aren't the material's own. Those points omit Γ, so they can overstate even the slab's gap, and serve only to compare states. Where a molecule has no bound empty level, its LUMO is a state of its box. The dipole is the whole cell's, and is positive where its positive end is on top.", "each": [{"state": "the surface", "formula": "Ga₂₇As₃₅H₁₂", "forms_relaxed_by_dft": 1, "loewdin_charges_e": {"mean of all atoms": 0.03}, "gap_eV": {"r²SCAN+rVV10": 1.16, "HSE06-D3(BJ)": 1.6}, "band_edges_from_the_vacuum_eV": {"r²SCAN+rVV10": {"highest_filled": -4.94, "lowest_empty": -3.79}, "HSE06-D3(BJ)": {"highest_filled": -5.14, "lowest_empty": -3.54}}, "dipole_e_Å": -0.17}, {"state": "As₄ in the gas", "formula": "As₄", "bonded_neighbours_Å": {"As1": "As2 2.42, As4 2.42, As3 2.42", "As2": "As1 2.42, As3 2.42, As4 2.42"}, "loewdin_charges_e": {"As1": 0.07, "As2": 0.07, "mean of all atoms": 0.07}, "homo_lumo_gap_eV": {"r²SCAN+rVV10": 4.6, "HSE06-D3(BJ)": 5.15}}, {"state": "As₄ on the surface", "formula": "Ga₂₇As₃₉H₁₂", "forms_relaxed_by_dft": 8, "bonded_neighbours_Å": {"As75": "As77 2.43, As76 2.44, As78 2.45", "As76": "As75 2.44, As78 2.46, As77 3.04, Ga4 2.55"}, "loewdin_charges_e": {"As75": 0.09, "As76": 0.01, "mean of all atoms": 0.03}, "gap_eV": {"r²SCAN+rVV10": 1.17, "HSE06-D3(BJ)": 1.6}, "band_edges_from_the_vacuum_eV": {"r²SCAN+rVV10": {"highest_filled": -4.98, "lowest_empty": -3.81}, "HSE06-D3(BJ)": {"highest_filled": -5.19, "lowest_empty": -3.59}}, "dipole_e_Å": -0.19, "positions_Å": "Ga4 6.22 6.30 16.69; As75 2.89 6.25 18.63; As76 5.29 5.96 19.04; As77 3.52 4.53 17.02; As78 3.75 4.08 19.39"}]}, "run_times": ["relaxations with the learned potential PET-MAD and D3(BJ) (78 atoms): 219 s on 8 vCPUs (Intel Xeon).", "r²SCAN+rVV10 relaxation in our DFT code, with the learned potential PET-MAD choosing the steps, 9 runs (74 to 78 atoms): 84 to 563 s each on 16 vCPUs (AMD EPYC, AMD EPYC 9755, Intel Xeon).", "r²SCAN+rVV10 single point in our DFT code, with a search for lower electronic states, 9 runs (74 to 78 atoms): 113 to 456 s each on 16 vCPUs (AMD EPYC, Intel Xeon).", "rev-vdW-DF2 single point in our DFT code, with a search for lower electronic states, 2 runs (74 to 78 atoms): 319 to 413 s each on 16 vCPUs (Intel Xeon).", "RPBE single point in our DFT code, with a search for lower electronic states, 2 runs (74 to 78 atoms): 164 to 307 s each on 16 vCPUs (AMD EPYC, Intel Xeon Platinum 8488C).", "HSE06-D3(BJ) single point in our DFT code, with a search for lower electronic states (74 atoms): 888 s on 16 vCPUs (Intel Xeon).", "r²SCAN+rVV10 single point in our DFT code, with a search for lower electronic states, 2 runs (74 to 78 atoms): 286 to 324 s each on 32 vCPUs (AMD EPYC, Intel Xeon).", "r²SCAN+rVV10 relaxation of a molecule in our DFT code, with the learned potential PET-MAD choosing the steps (4 atoms): 13 s on 8 vCPUs (AMD EPYC).", "r²SCAN+rVV10 single point of a molecule in our DFT code, with a search for lower electronic states, 2 runs (4 atoms): 13 to 14 s each on 8 vCPUs (AMD EPYC).", "rev-vdW-DF2 single point of a molecule in our DFT code, with a search for lower electronic states (4 atoms): 10 s on 8 vCPUs (AMD EPYC).", "RPBE single point of a molecule in our DFT code, with a search for lower electronic states (4 atoms): 6 s on 8 vCPUs (AMD EPYC).", "HSE06-D3(BJ) single point of a molecule in our DFT code, with a search for lower electronic states (4 atoms): 14 s on 8 vCPUs (AMD EPYC).", "ωB97M-V single point of a molecule in our DFT code, with a search for lower electronic states (4 atoms): 32 s on 8 vCPUs (AMD EPYC).", "HSE06-D3(BJ) single point in our DFT code, with a search for lower electronic states (78 atoms): 24 s on one H100."]}